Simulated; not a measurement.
{"formula": "Ta2Co", "space_group": "I4/mcm", "property": "plasma frequency and Fermi velocity", "method": {"name": "r²SCAN", "program": "The DFT code and BoltzTraP2 26.3.1", "known_error": "In our tests on 28 metals, its plasma frequencies missed the measured ones by 13% in the median and were mostly too high, most of all in the magnets Fe and FeSn, at 1.7 and 2.6 times the measured."}, "notes": ["BoltzTraP2 interpolated the bands from 550 irreducible k-points. The sums over the Fermi surface are at 300 K, without spin–orbit coupling. The plasma frequency is Drude's, unscreened. All electrons are taken to have one mean free path λ, which isn't calculated. Correlations that make electrons heavier are left out."], "structure": {"cell": {"a": 6.079, "c": 4.965}, "sites": [["Ta", "8h", 0.1614, 0.6614, 0], ["Co", "4a", 0, 0, 0.25]], "relaxed_in": "r²SCAN", "starting_structure": "a measured one from the Crystallography Open Database"}, "values": {"plasma_frequency_eV": 3.6, "rms_fermi_velocity_1e5_m_per_s": 3.15, "resistivity_times_mean_free_path_1e-16_ohm_m2": 12.6, "lowest_plasma_frequency_eV": 3.54, "highest_plasma_frequency_eV": 3.63, "resistivity_times_mean_free_path_along_best_axis_1e-16_ohm_m2": 12.5, "resistivity_times_mean_free_path_along_worst_axis_1e-16_ohm_m2": 12.7}, "ground_state": {"method": "r²SCAN", "program": "dft", "energy_above_hull_meV_per_atom": 0, "magnetic_order": "none"}, "notes_on_the_results": {"notes": ["The plasma frequency is 3.63 eV in the ab plane and 3.54 along c, with a root mean square of 3.60.", "The resistivity times λ is 12.7 × 10⁻¹⁶ Ω m² in the ab plane and 12.5 along c, with a harmonic mean of 12.6."]}, "run_times": {"this_property": ["r²SCAN single point with band energies, 4 runs (6 atoms, 8×8×8 k-mesh): from 13 s (bands at 84 k-points) to 27 s (bands at 320 k-points) on 4 vCPUs, summing to 66 s.", "r²SCAN single point with band energies (6 atoms, 8×8×8 k-mesh, bands at 550 k-points): 5 s on 16 vCPUs (AMD EPYC).", "BoltzTraP2, band interpolation and Boltzmann transport, 3 runs (6 atoms, 5 bands): from 6 s (84 irreducible k-points) to 7 s (550 irreducible k-points) on 4 vCPUs (AMD EPYC), summing to 19 s.", "Together these used 7.0 vCPU-minutes."]}}